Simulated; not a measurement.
{"formula": "Mg2AuZn", "space_group": "P4/mmm", "property": "orbital make-up of the electronic states", "method": {"name": "r²SCAN, with Löwdin's projections of the states", "program": "our DFT code", "known_error": "In our tests on 61 crystals, our DFT code and VASP agreed within 0.05 eV on a centre and 1 point on a share nine times in ten, but another choice of orbitals often changes a share by 10 to 60% of itself, and typically moves a centre by 0.1 eV, or by 0.3 for an early metal's d and 0.7 for a metal's p."}, "notes": ["Our DFT code projects the states on free atoms' orbitals, made orthogonal by Löwdin's method, and our own script averages over energy, so counts and shares are approximate.", "A shell's centre is the mean energy of the middle 80% of its filled states, over all its element's atoms, and its marks are the means around their 10% and 90% points. Its count includes its share of the bonds, so a formally empty shell has one too.", "In our tests against measurement (in arXiv:1505.05245 and arXiv:2007.11150), r²SCAN put the d states of Zn and Cd 1.6 to 3.2 eV too high.", "Energies are from the Fermi level, and states are counted down to −12 eV, or −17 for Zn 3d. A shell may have gaps between its marks, so its centre is a mean and needn't be a level. Weight in a distant band can pull a mark far out, and the centre too.", "Densities of states are of both spins, and are converged to about 5%, except beside narrow peaks and in dips. Those at the Fermi level are averaged over about 0.1 eV, so beside a steep edge they take in its tail.", "These states are calculated without spin–orbit coupling, which would split Au 5d."], "caution": "Some of these results are doubtful; see the notes after them.", "values": {"filled_shells": {"Au 5d": {"electrons_per_atom": 9.8, "centre_eV": -5.2, "lower_mark_eV": -6.1, "upper_mark_eV": -4.1}, "Zn 3d": {"electrons_per_atom": 10.0, "centre_eV": -7.7, "lower_mark_eV": -7.8, "upper_mark_eV": -7.5}}, "states_at_the_fermi_level_per_eV_per_atom": 0.29, "mean_states_per_eV_per_atom_in_ranges_from_the_fermi_level": {"−1.5 to 0 eV": 0.29, "−0.3 to 0 eV": 0.29, "0 to 0.3 eV": 0.29, "0 to 1.5 eV": 0.27}, "shares_at_the_fermi_level_percent": {"Au 5d": 4, "the rest": 96}, "states_at_the_fermi_level_per_eV_per_atom_of_its_element": {"Au 5d": 0.041, "Zn 3d": 0.004}}, "structure": {"cell": {"a": 3.315, "c": 6.343}, "sites": [["Mg", "2g", 0, 0, 0.2458], ["Au", "1c", 0.5, 0.5, 0], ["Zn", "1d", 0.5, 0.5, 0.5]], "relaxed_in": "r²SCAN", "starting_structure": "a calculated one from the Alexandria database"}, "ground_state": {"method": "r²SCAN", "program": "our DFT code", "energy_above_hull_meV_per_atom": 57, "magnetic_order": "none"}, "notes_on_the_results": {"notes": ["Within 1.5 eV of the Fermi level the density of states, per eV and atom and averaged over about 0.1 eV, is highest (0.30) at −1.05 eV. Within 1.5 eV of the Fermi level it is lowest (0.25) at +0.45 eV.", "The rest of the states lies in shells that aren't named, such as most elements' outer s, or in no orbital, as between the atoms. At the Fermi level it is so large that the named shells are a poor description. Most metals' empty p shells aren't projected on, so their neighbours' counts and shares take in part of that weight.", "The remaining notes are on the crystal's structure and ground state.", "The crystal's relaxation began in space group Pmmm with 4 atoms in the primitive cell, and ended within 0.03 Å of the higher symmetry of space group P4/mmm.", "Another structure of this formula, one built by analogy with a form of Mg₂CuZn, in space group Cmcm, lies 51 meV per atom below the crystal."]}, "run_times": {"this_property": ["Our DFT code, r²SCAN single point with density of states (4 atoms, 726 k-points, 4,400-point k-mesh for the density of states): 48 s on 4 vCPUs (Intel Xeon)."]}}